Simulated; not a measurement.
{"formula": "Ag2Ti2P2S11", "space_group": "Pnma", "property": "relaxed structure and formation energy", "method": {"name": "r²SCAN+rVV10", "program": "dft", "known_error": "On layered crystals in our tests, it missed measured formation enthalpies by 0.08 eV per atom and volumes by 1.9% on average. Its competing phases and elements may have used any of our builds. Put on one zero, their energies agreed within 0.13 meV per atom in nine of ten, but about one magnetic run in fifty ended in another state."}, "notes": ["A learned potential took the relaxation's first steps, and DFT finished it. No distortion of lower symmetry was looked for, except any that an order of spins or orbitals brings, so the crystal may be unstable against one.", "The hull is built from a list of measured and predicted phases of these elements, in the same method. Most of those were relaxed by a learned potential and then loosely by DFT, which in a few left the potential's cell as it was.", "In our tests the cohesive energies of 22 transition metals missed by 0.4 eV per atom on average, and a compound carries its elements' errors in proportion.", "A label such as Ag1 counts that element's sites, in the structure's order.", "Our list of phases has no other structure of this formula, so none was compared.", "r²SCAN+rVV10 puts Cu's and Ag's filled d levels too high, so such a compound's gap is typically 0.6 to 1.1 eV too narrow, and can close."], "values": {"formation_energy_eV_per_atom": -0.696, "energy_above_hull_meV_per_atom": 0, "cohesive_energy_eV_per_atom": 4.06, "band_gap_eV": 0.8, "gap_is_direct": false, "least_direct_gap_eV": 0.83, "density_g_per_cm3": 3.45, "volume_Å3_per_atom": 20.55, "magnetic_order": "none", "dimensions_of_bonding": 2, "is_polar": false, "nearest_neighbours_Å": {"P–S": 2.0, "S–S": 2.03, "Ti–S": 2.31, "Ag–S": 2.56}, "neighbours": {"Ag1 and Ag2": "5 S (4 at 2.56 to 2.77 and 1 at 3.19 to 3.22 Å) [2 more S at 3.50 to 3.51 Å]", "Ti": "7 S at 2.31 to 2.63 Å [distorted TiS₇ pentagonal bipyramid]", "P1 and P2": "4 S at 2.00 to 2.08 Å", "S1 and S5": "1 S at 2.03 Å and 2 Ti at 2.45 to 2.46 Å", "S2 and S3": "1 P at 2.07 to 2.08 Å, 2 Ti at 2.53 Å and 1 Ag at 3.19 to 3.22 Å", "S4": "2 Ti at 2.31 Å (97° apart)", "S6 and S7": "1 P at 2.00 to 2.02 Å and 2 Ag at 2.56 to 2.65 Å", "S8 and S9": "1 P at 2.05 Å, 1 Ti at 2.51 to 2.63 Å and 1 Ag at 2.71 to 2.77 Å"}, "shortest_distances_of_other_pairs_Å": {"Ti–Ti": 3.35, "Ag–P": 3.47}, "lowest_mixture_of_other_formulas": [{"formula": "Ag4P2S7", "space_group": "C2/c", "share_of_atoms": 0.382, "formation_energy_eV_per_atom": -0.251, "structure_is_from": "the Materials Project"}, {"formula": "TiS3", "space_group": "P2_1/m", "share_of_atoms": 0.353, "formation_energy_eV_per_atom": -1.161, "structure_is_from": "the Materials Project"}, {"formula": "TiP2S6", "space_group": "Fdd2", "share_of_atoms": 0.265, "formation_energy_eV_per_atom": -0.687, "structure_is_from": "the Materials Project"}], "energy_above_that_mixture_meV_per_atom": -8}, "measured": ["Measured: volume 20.68 Å³/atom (293 K, diffraction)."], "structure": {"cell": {"a": 8.496, "b": 6.83, "c": 24.084}, "sites": [["Ag", "4c", 0.0997, 0.25, 0.1942], ["Ag", "4c", 0.1082, 0.25, 0.6928], ["Ti", "8d", 0.2446, 0.5044, 0.9218], ["P", "4c", 0.0012, 0.25, 0.847], ["P", "4c", 0.4954, 0.25, 0.1509], ["S", "4c", 0.1404, 0.25, 0.4842], ["S", "4c", 0.2394, 0.25, 0.343], ["S", "4c", 0.2448, 0.25, 0.8453], ["S", "4c", 0.259, 0.25, 0.9848], ["S", "4c", 0.3799, 0.25, 0.4824], ["S", "4c", 0.3872, 0.25, 0.2254], ["S", "4c", 0.3945, 0.25, 0.7272], ["S", "8d", 0.0399, 0.5035, 0.1068], ["S", "8d", 0.043, 0.0037, 0.6075]], "relaxed_in": "r²SCAN+rVV10", "before_relaxation": {"source": "a calculated one from the Materials Project", "space_group": "Pnma", "cell": {"a": 8.651, "b": 6.922, "c": 24.49}, "sites": [["Ag", "4c", 0.101, 0.25, 0.1967], ["Ag", "4c", 0.1058, 0.25, 0.6935], ["Ti", "8d", 0.2438, 0.5042, 0.9216], ["P", "4c", 0.003, 0.25, 0.8476], ["P", "4c", 0.4989, 0.25, 0.1504], ["S", "4c", 0.1437, 0.25, 0.4827], ["S", "4c", 0.2401, 0.25, 0.3442], ["S", "4c", 0.244, 0.25, 0.8463], ["S", "4c", 0.2599, 0.25, 0.9832], ["S", "4c", 0.3784, 0.25, 0.4812], ["S", "4c", 0.3907, 0.25, 0.224], ["S", "4c", 0.3951, 0.25, 0.7254], ["S", "8d", 0.0352, 0.5043, 0.1069], ["S", "8d", 0.038, 0.0026, 0.608]]}}, "notes_on_the_results": {"notes": ["Through its 5 S, each Ag shares edges with 2 Ti, and corners with 2 Ag (Ag–S–Ag 150 to 152°) and 5 P. Through its 7 S, Ti shares a face with 1 Ti, and edges with 2 Ag, 1 Ti and 2 P. Through its 4 S, each P shares edges with 2 Ti, and corners with 5 Ag.", "The strongest bonds, judged by their lengths, form layers, and the shortest contact between those is S–S at 3.32 Å.", "The formation energy is relative to fcc Ag, ω-Ti (lower in r²SCAN+rVV10 than its usual form), black P (measured enthalpies usually start from red P or else from white P, which lies higher) and orthorhombic S₈.", "The relaxed crystal is itself among the listed phases, one from the Materials Project, and the Materials Project or the COD lists a sample in its space group.", "No lower state came from starting with parallel or opposed spins.", "The band gap is indirect, from a point near k = (0.4, 0, 0) to Γ. At their nearest, the two edges' k-points lie 0.30 Å⁻¹ apart. The least direct gap lies at a point near k = (0.3, 0, 0). Here k is in the reciprocal axes of the conventional cell."]}, "run_times": {"relaxation_and_ground_state": ["The learned potential PET-MAD, first guess at the structure, which DFT may not use (68 atoms): 15 s on 4 vCPUs (Intel Xeon).", "r²SCAN+rVV10 single point, 4 runs (68 atoms): from 18 s (12 k-points, light settings) to 59 s (8 k-points, spin-polarised) on 16 vCPUs (AMD EPYC), summing to 2.6 min.", "r²SCAN+rVV10 relaxation, 2 runs (68 atoms): 47 s (32 k-points, 2 steps) and 1.9 min (16 k-points, 11 steps) on 16 vCPUs (AMD EPYC).", "r²SCAN+rVV10 single point with band energies, 2 runs (68 atoms, 18 k-points): 39 s (bands at 22 k-points) and 1.9 min (bands at 48 k-points) on 16 vCPUs (AMD EPYC).", "Together these used 2.1 vCPU-hours."]}}